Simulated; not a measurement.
{"formula": "Sr3Ca12Al", "space_group": "P4/mmm", "property": "optical response and colour of a metal", "method": {"name": "r²SCAN", "program": "dft", "known_error": "In our tests on 21 metals, its reflectance near 633 nm missed the measured one by 4 percentage points in the median, but by 19 to 28 in copper, TiN and AuAl₂, and in an earlier test by 38 in VN."}, "notes": ["The spectrum is that of independent particles, without local fields or spin–orbit coupling. The free electrons' damping isn't calculated, but taken as 0.1 eV. The transitions between bands are smeared by 0.1 eV, and their lifetimes, which would smooth peaks and dips, are left out.", "A reflectance is a flat surface's at normal incidence, and the colour is that of its mirror reflection in daylight. They and ε are means over polarisations. The film is free-standing and has that mean ε, and the sunlight is AM1.5G. The sphere is far smaller than the wavelength, and a value for a range is a mean over photon energy. The dip is the lowest clear local minimum from 390 to 750 nm, and its place is only rough.", "The lowest plasmon is taken as the first energy at which ε₁ rises through zero with an ε₂ under 2, or under 5 if that zero is sharp. The strongest peak of energy loss can lie far higher."], "values": {"unscreened_plasma_energy_of_free_electrons_eV": 2.51, "least_unscreened_plasma_energy_over_polarisations_eV": 2.19, "polarisation_of_plasmon_and_onset": "across c", "lowest_plasmon_eV": 4.39, "interband_onset_eV": null, "width_of_clear_window_above_plasmon_eV": 0.0, "reflectance_percent": {"450 nm": 56, "550 nm": 72, "633 nm": 75, "650 nm": 74}, "permittivity_at_633_nm": {"ε1": -9.5, "ε2": 5.6}, "dip_in_reflectance": {"wavelength_nm": 410, "reflectance_percent": 46}, "interband_ε2": {"0.5 eV": 62, "0.75 eV": 26, "1 eV": 21, "1.25 eV": 18, "1.5 eV": 12, "2 eV": 5.0, "3 eV": 2.9, "5 eV": 2.6}, "plasmonic_quality_−ε1/ε2_at_633_nm": 1.7, "colour_CIELAB": {"L*": 88, "a*": -3, "b*": 14, "C*": 14}, "sunlight_absorbed_by_an_opaque_piece_percent": 29, "daylight_through_a_10_nm_film_percent": 60, "width_of_hyperbolic_range_eV": 0.0, "absorption_of_a_small_sphere_in_water_um2_per_um3": {"400 to 700 nm": 65, "700 to 1350 nm": 6.4}, "mean_interband_ε2_from_800_to_2500_nm": 24}, "structure": {"cell": {"a": 5.599, "c": 21.65}, "sites": [["Sr", "1a", 0, 0, 0], ["Sr", "2g", 0, 0, 0.2678], ["Ca", "1c", 0.5, 0.5, 0], ["Ca", "1d", 0.5, 0.5, 0.5], ["Ca", "2h", 0.5, 0.5, 0.2715], ["Ca", "4i", 0, 0.5, 0.1346], ["Ca", "4i", 0, 0.5, 0.4026], ["Al", "1b", 0, 0, 0.5]], "relaxed_in": "r²SCAN", "starting_structure": "a calculated one from the Alexandria database"}, "ground_state": {"method": "r²SCAN", "program": "dft", "energy_above_hull_meV_per_atom": 50, "magnetic_order": "none"}, "notes_on_the_results": {"notes": ["The free electrons' plasma energy is 2.51 eV (2.7 across c and 2.2 along c). The plasmon is given for light polarised across c, where the crystal conducts best. With the transitions between bands, the lowest plasmon lies at 4.39 eV, where that polarisation's ε₁ rises through zero and ε₂, with the free electrons' part, is 1.6. By axis, the lowest plasmons are: 4.39 eV across c and 4.16 eV along c.", "Up to 8 eV, the mean ε₂ of the transitions between bands has a local peak of 2.7 at 5.4 eV. For light polarised across c, the ε₂ of the transitions between bands is already over 1 at 0.3 eV, the lowest energy that is looked at, so no onset is given. It is over 1 at the plasmon, so no clear window, in which it would stay under 1, opens there.", "Between 0.5 and 5 eV, a small sphere of it in water absorbs with its most prominent peak at 3.32 eV, where its cross-section for each volume is 117 μm² per μm³ and ε is −2.4 + 2.5i for the polarisation that absorbs most. The sphere's plasmon needs ε₁ near −3.5 and a small ε₂.", "From 4.17 eV to 4.38 eV, ε₁ is negative for one polarisation and positive for another. But to count as hyperbolic it has to be larger in size than ε₂ in both, and no such range is 0.05 eV wide. Within that stretch it comes nearest at 4.28 eV, where ε is −0.30 + 1.5i across c and 0.32 + 1.7i along c."]}, "run_times": {"this_property": ["r²SCAN single point with independent-particle optics (16 atoms, 98 k-points, 331 bands, k·p interpolation between the k-points): 5.3 min on 4 vCPUs (AMD EPYC)."]}}